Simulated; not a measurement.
{"formula": "V(NH3)3F3", "space_group": "P2_1/c", "property": "Bader charges", "method": {"name": "r²SCAN+U+rVV10 (U = 1 eV on V), with Bader's analysis of the density", "program": "our DFT code", "known_error": "In our tests on over 100 crystals, our DFT code's and VASP's mean charges of an element differed by 0.01 e in the median, and by about 0.3 e at most, in perchlorates, where our DFT code's match a calculation with all the electrons."}, "notes": ["A Bader charge is not an oxidation state: in a salt it's usually smaller, and in an alloy it also counts how the atoms share the space.", "Our own script averages the atoms' charges, and gives any maximum of the density on a bond between two like atoms of a non-metal or metalloid to those atoms.", "The remaining notes are on the crystal's structure and ground state.", "In our tests on oxides, the gap in r²SCAN with a U missed measured ones by 0.5 eV on average, and was about as often too wide as too narrow.", "r²SCAN+U+rVV10 can choose the wrong magnetic order, or give one to a crystal that really has none."], "caution": "The crystal's structure or ground state is in some doubt; see the notes after the results.", "structure": {"cell": {"a": 5.689, "b": 8.937, "c": 10.354, "beta": 89.26}, "sites": [["V", "4e", 0.2398, 0.2186, 0.2321], ["N", "4e", 0.0053, 0.6111, 0.1397], ["N", "4e", 0.2549, 0.0185, 0.1148], ["N", "4e", 0.4876, 0.173, 0.6056], ["H", "4e", 0.0017, 0.1554, 0.4512], ["H", "4e", 0.0192, -0.0016, 0.3682], ["H", "4e", 0.1112, 0.5472, 0.6329], ["H", "4e", 0.174, 0.6244, 0.1704], ["H", "4e", 0.2523, 0.0447, 0.0186], ["H", "4e", 0.3455, 0.7115, 0.8803], ["H", "4e", 0.4034, 0.5419, 0.6321], ["H", "4e", 0.4592, 0.18, 0.5086], ["H", "4e", 0.4912, 0.0613, 0.6272], ["F", "4e", 0.0136, 0.7195, 0.8733], ["F", "4e", 0.2288, 0.1079, 0.8395], ["F", "4e", 0.4958, 0.1401, 0.3264]], "relaxed_in": "r²SCAN+U+rVV10 (U = 1 eV on V)", "starting_structure": "a calculated one from the Materials Project"}, "values": {"mean_charges_e": {"V": 2.01, "N": -1.23, "H": 0.45, "F": -0.77}, "mean_basin_volumes_Å3": {"V": 8.2, "N": 16.2, "H": 3.1, "F": 15.5}}, "ground_state": {"method": "r²SCAN+U+rVV10", "program": "our DFT code", "energy_above_hull_meV_per_atom": 0, "magnetic_order": "ferromagnetic", "kind_of_order_is_decided_in_this_method": false}, "notes_on_the_results": {"notes": ["The remaining notes are on the crystal's structure and ground state.", "The magnetic order is undecided, since the lowest states are too close to rank with confidence.", "The gap depends on the order: in r²SCAN+U+rVV10 and on the same k-points, another state, with opposed spins and no net moment, has a gap that is 0.09 eV wider."]}, "run_times": {"this_property": ["Our DFT code, r²SCAN+U+rVV10 single point with Bader charges (64 atoms, 96 k-points, spin-polarised): 99 s on 16 vCPUs (AMD EPYC)."]}}